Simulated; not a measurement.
{"series": "Wet etching by HF, with 1 further water molecule: M(OH)₂(H₂O)–AsH₂", "what_changes": "the element M", "about": "These values are gathered from the members' own records, and the series may have further members that aren't given here. A pair of members is compared in the methods that have both. The methods disagree on it if two put it in opposite orders, each by more than any stated margin, and it's otherwise too close to tell if one is within that margin. Signs are counted likewise. A percentage is null where the mean size is within the margin. Agreement between methods doesn't show that they're right.", "quantities": [{"quantity": "the free-energy barrier at 25 °C, in kJ/mol, as the largest rise from the separate reactants, their complex or an intermediate", "methods_and_checks": ["Each cluster is a free molecule, whose name gives the bond that breaks after a dash, or as atoms 1 and 2 of its SMILES, and one step's rate isn't a film's etch rate. The functionals' values are def2-TZVPD single points by PySCF 2.15.1, in SMD water unless another continuum is named, on B3LYP-D4's structures, which a learned potential proposed, and with B3LYP-D4's vibrations. Any CCSD(T) is Psi4 1.11's DLPNO, with MP2's correction to the basis limit and ωB97M-V's solvation. The separate reactants are the cluster alone, and the etchant with its waters, each at 1 mol/L but for water, which is pure. Every method's barrier is along the path whose top is the lowest found by ωB97M-V, though it may start from a minimum beside that path, and every method's highest free energy is on that same path, which needn't be the lowest by the other methods. These calculations missed their check against measurements. ωB97M-V's barriers are 13 kJ/mol (17%) off on average for molecules in water, and order 49 of 53 clearly different pairs rightly, but its differences are about as far off as the measured ones are large. Against films' etch rates it's 27 kJ/mol (30%) off for Si, Ge and their compounds, and 44 (54%) too low for metals' oxides. It orders only 24 of 35 clear pairs of films rightly, and wrongly makes nitride faster than silica in dilute HF, and Ge slower than Si in H₂O₂.", "A metal starts with at most four neighbours here, fewer than it has in many solids, and so may react far more easily than its film. Its levels include its uptake of water, which is taken to be fast, so they aren't like for like with a nonmetal's. It can take up only the case's own few waters, which it shares with any second metal, so it may still have too few."], "members": [{"member": "Ga(OH)₂(H₂O)–AsH₂", "note": "Binding first.", "ωB97M-V": 75.7, "PBE0-D3(BJ)": 65.2, "r²SCAN-D4": 62.9, "LC-ωPBE-D3(BJ)": 59.9, "CCSD(T)": 82.2, "ωB97M-V in C-PCM": 89.0}, {"member": "In(OH)₂(H₂O)–AsH₂", "note": "Binding first.", "ωB97M-V": 103.6, "PBE0-D3(BJ)": 93.0, "r²SCAN-D4": 93.2, "LC-ωPBE-D3(BJ)": 81.8, "CCSD(T)": 109.2, "ωB97M-V in C-PCM": 115.0}], "agreement": {"margin": 4.0, "all methods": {"on_each_member's_sign": {"agree": 2, "disagree": 0}, "on_each_pair's_order": {"agree": 1, "disagree": 0}}, "PBE0-D3(BJ) against ωB97M-V": {"on_each_member's_sign": {"agree": 2, "disagree": 0}, "on_each_pair's_order": {"agree": 1, "disagree": 0}, "mean_difference": -10.5, "mean_absolute_difference_as_percent_of_the_mean_size": 11.8, "mean_absolute_difference_in_changes_between_members_as_percent_of_their_mean_size": 0.4}, "r²SCAN-D4 against ωB97M-V": {"on_each_member's_sign": {"agree": 2, "disagree": 0}, "on_each_pair's_order": {"agree": 1, "disagree": 0}, "mean_difference": -11.6, "mean_absolute_difference_as_percent_of_the_mean_size": 12.9, "mean_absolute_difference_in_changes_between_members_as_percent_of_their_mean_size": 8.6}, "LC-ωPBE-D3(BJ) against ωB97M-V": {"on_each_member's_sign": {"agree": 2, "disagree": 0}, "on_each_pair's_order": {"agree": 1, "disagree": 0}, "mean_difference": -18.8, "mean_absolute_difference_as_percent_of_the_mean_size": 21.0, "mean_absolute_difference_in_changes_between_members_as_percent_of_their_mean_size": 21.5}, "CCSD(T) against ωB97M-V": {"on_each_member's_sign": {"agree": 2, "disagree": 0}, "on_each_pair's_order": {"agree": 1, "disagree": 0}, "mean_difference": 6.05, "mean_absolute_difference_as_percent_of_the_mean_size": 6.7, "mean_absolute_difference_in_changes_between_members_as_percent_of_their_mean_size": 3.2}, "ωB97M-V in C-PCM against ωB97M-V": {"on_each_member's_sign": {"agree": 2, "disagree": 0}, "on_each_pair's_order": {"agree": 1, "disagree": 0}, "mean_difference": 12.4, "mean_absolute_difference_as_percent_of_the_mean_size": 13.8, "mean_absolute_difference_in_changes_between_members_as_percent_of_their_mean_size": 6.8}}}, {"quantity": "the path's highest free energy above the separate reactants at 25 °C, in kJ/mol", "methods_and_checks": ["Each cluster is a free molecule, whose name gives the bond that breaks after a dash, or as atoms 1 and 2 of its SMILES, and one step's rate isn't a film's etch rate. The functionals' values are def2-TZVPD single points by PySCF 2.15.1, in SMD water unless another continuum is named, on B3LYP-D4's structures, which a learned potential proposed, and with B3LYP-D4's vibrations. Any CCSD(T) is Psi4 1.11's DLPNO, with MP2's correction to the basis limit and ωB97M-V's solvation. The separate reactants are the cluster alone, and the etchant with its waters, each at 1 mol/L but for water, which is pure. Every method's barrier is along the path whose top is the lowest found by ωB97M-V, though it may start from a minimum beside that path, and every method's highest free energy is on that same path, which needn't be the lowest by the other methods. These calculations missed their check against measurements. ωB97M-V's barriers are 13 kJ/mol (17%) off on average for molecules in water, and order 49 of 53 clearly different pairs rightly, but its differences are about as far off as the measured ones are large. Against films' etch rates it's 27 kJ/mol (30%) off for Si, Ge and their compounds, and 44 (54%) too low for metals' oxides. It orders only 24 of 35 clear pairs of films rightly, and wrongly makes nitride faster than silica in dilute HF, and Ge slower than Si in H₂O₂.", "A metal starts with at most four neighbours here, fewer than it has in many solids, and so may react far more easily than its film. Its levels include its uptake of water, which is taken to be fast, so they aren't like for like with a nonmetal's. It can take up only the case's own few waters, which it shares with any second metal, so it may still have too few."], "members": [{"member": "Ga(OH)₂(H₂O)–AsH₂", "ωB97M-V": 52.6, "PBE0-D3(BJ)": 38.0, "r²SCAN-D4": 32.5, "LC-ωPBE-D3(BJ)": 38.5, "CCSD(T)": 65.3, "ωB97M-V in C-PCM": 57.5}, {"member": "In(OH)₂(H₂O)–AsH₂", "ωB97M-V": 72.1, "PBE0-D3(BJ)": 58.7, "r²SCAN-D4": 54.1, "LC-ωPBE-D3(BJ)": 54.4, "CCSD(T)": 83.7, "ωB97M-V in C-PCM": 79.2}], "agreement": {"margin": 4.0, "all methods": {"on_each_member's_sign": {"agree": 2, "disagree": 0}, "on_each_pair's_order": {"agree": 1, "disagree": 0}}, "PBE0-D3(BJ) against ωB97M-V": {"on_each_member's_sign": {"agree": 2, "disagree": 0}, "on_each_pair's_order": {"agree": 1, "disagree": 0}, "mean_difference": -14.0, "mean_absolute_difference_as_percent_of_the_mean_size": 22.5, "mean_absolute_difference_in_changes_between_members_as_percent_of_their_mean_size": 6.2}, "r²SCAN-D4 against ωB97M-V": {"on_each_member's_sign": {"agree": 2, "disagree": 0}, "on_each_pair's_order": {"agree": 1, "disagree": 0}, "mean_difference": -19.0, "mean_absolute_difference_as_percent_of_the_mean_size": 30.6, "mean_absolute_difference_in_changes_between_members_as_percent_of_their_mean_size": 10.8}, "LC-ωPBE-D3(BJ) against ωB97M-V": {"on_each_member's_sign": {"agree": 2, "disagree": 0}, "on_each_pair's_order": {"agree": 1, "disagree": 0}, "mean_difference": -15.9, "mean_absolute_difference_as_percent_of_the_mean_size": 25.5, "mean_absolute_difference_in_changes_between_members_as_percent_of_their_mean_size": 18.5}, "CCSD(T) against ωB97M-V": {"on_each_member's_sign": {"agree": 2, "disagree": 0}, "on_each_pair's_order": {"agree": 1, "disagree": 0}, "mean_difference": 12.2, "mean_absolute_difference_as_percent_of_the_mean_size": 19.5, "mean_absolute_difference_in_changes_between_members_as_percent_of_their_mean_size": 5.6}, "ωB97M-V in C-PCM against ωB97M-V": {"on_each_member's_sign": {"agree": 2, "disagree": 0}, "on_each_pair's_order": {"agree": 1, "disagree": 0}, "mean_difference": 6.0, "mean_absolute_difference_as_percent_of_the_mean_size": 9.6, "mean_absolute_difference_in_changes_between_members_as_percent_of_their_mean_size": 11.3}}}, {"quantity": "the free energy of the whole reaction with the neutral reagent, between separate molecules with no explicit water at 25 °C, in kJ/mol", "methods_and_checks": ["Each cluster is a free molecule, whose name gives the bond that breaks after a dash, or as atoms 1 and 2 of its SMILES, and one step's rate isn't a film's etch rate. The functionals' values are def2-TZVPD single points by PySCF 2.15.1, in SMD water unless another continuum is named, on B3LYP-D4's structures, which a learned potential proposed, and with B3LYP-D4's vibrations. Any CCSD(T) is Psi4 1.11's DLPNO, with MP2's correction to the basis limit and ωB97M-V's solvation. The separate reactants are the cluster alone, and the etchant with its waters, each at 1 mol/L but for water, which is pure.", "Against eight measured equilibria, ωB97M-V's net reactions are 28 kJ/mol (109%) too favourable for the four in which HF replaces a borate's OH, and 6 (47%) off on average for the rest.", "Against the NBS tables (Wagman et al., J. Phys. Chem. Ref. Data 11, Suppl. 2, 1982), ωB97M-V in SMD hydrates a lone HF 14 kJ/mol (43%) too weakly, and a water 4 kJ/mol (16%) too strongly, which by itself makes the side with HF too high."], "members": [{"member": "Ga(OH)₂(H₂O)–AsH₂", "ωB97M-V": -44.9, "PBE0-D3(BJ)": -34.4, "r²SCAN-D4": -46.0, "LC-ωPBE-D3(BJ)": -45.8, "CCSD(T)": -40.4, "ωB97M-V in C-PCM": -43.2}, {"member": "In(OH)₂(H₂O)–AsH₂", "ωB97M-V": -2.2, "PBE0-D3(BJ)": 9.6, "r²SCAN-D4": -1.9, "LC-ωPBE-D3(BJ)": -8.7, "CCSD(T)": 0.4, "ωB97M-V in C-PCM": 1.5}], "agreement": {"margin": 4.0, "all methods": {"on_each_member's_sign": {"agree": 1, "disagree": 1}, "on_each_pair's_order": {"agree": 1, "disagree": 0}}, "PBE0-D3(BJ) against ωB97M-V": {"on_each_member's_sign": {"agree": 1, "disagree": 0, "too_close_to_tell": 1}, "on_each_pair's_order": {"agree": 1, "disagree": 0}, "mean_difference": 11.2, "mean_absolute_difference_as_percent_of_the_mean_size": 47.3, "mean_absolute_difference_in_changes_between_members_as_percent_of_their_mean_size": 3.0}, "r²SCAN-D4 against ωB97M-V": {"on_each_member's_sign": {"agree": 1, "disagree": 0, "too_close_to_tell": 1}, "on_each_pair's_order": {"agree": 1, "disagree": 0}, "mean_difference": -0.4, "mean_absolute_difference_as_percent_of_the_mean_size": 3.0, "mean_absolute_difference_in_changes_between_members_as_percent_of_their_mean_size": 3.3}, "LC-ωPBE-D3(BJ) against ωB97M-V": {"on_each_member's_sign": {"agree": 1, "disagree": 0, "too_close_to_tell": 1}, "on_each_pair's_order": {"agree": 1, "disagree": 0}, "mean_difference": -3.7, "mean_absolute_difference_as_percent_of_the_mean_size": 15.7, "mean_absolute_difference_in_changes_between_members_as_percent_of_their_mean_size": 13.1}, "CCSD(T) against ωB97M-V": {"on_each_member's_sign": {"agree": 1, "disagree": 0, "too_close_to_tell": 1}, "on_each_pair's_order": {"agree": 1, "disagree": 0}, "mean_difference": 3.55, "mean_absolute_difference_as_percent_of_the_mean_size": 15.1, "mean_absolute_difference_in_changes_between_members_as_percent_of_their_mean_size": 4.4}, "ωB97M-V in C-PCM against ωB97M-V": {"on_each_member's_sign": {"agree": 1, "disagree": 0, "too_close_to_tell": 1}, "on_each_pair's_order": {"agree": 1, "disagree": 0}, "mean_difference": 2.7, "mean_absolute_difference_as_percent_of_the_mean_size": 11.5, "mean_absolute_difference_in_changes_between_members_as_percent_of_their_mean_size": 4.7}}}]}